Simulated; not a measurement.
{"formula": "Ba2Y2O5", "space_group": "C2/m", "property": "infrared spectrum", "method": {"name": "r²SCAN, from the harmonic vibrations at Γ and the Born charges", "program": "dft", "known_error": "In our tests of r²SCAN on 200 measured infrared and Raman lines of 41 crystals, half of the frequencies were within 1.6% and nine in ten within 7%, soft ones worst, but no intensity was compared with a measurement."}, "notes": ["By symmetry, the optical modes are 8Ag + 4Bg, seen in Raman spectra alone; and 4Au + 8Bu, seen in infrared spectra alone.", "Only a few kinds of bond are examined in naming a mode's motion, so it may also stretch others.", "The lines are at their harmonic, transverse frequencies. Stability away from Γ wasn't calculated. Intensities are areas, averaged over directions and for a mole of the formula as it's written. A relative one has the largest as 100, and is null where symmetry forbids the line. Brackets give the direction of the field that is absorbed. Only the main shares of the kinetic energy are given.", "The remaining notes are on the crystal's structure and ground state.", "The gap in r²SCAN is typically 20 to 30% too narrow, by our tests."], "caution": "The crystal's structure or ground state is in some doubt; see the notes after the results.", "values": {"infrared_active_lines": 12, "strongest_line_cm-1": 246, "its_intensity_km_per_mol": 1920, "total_intensity_km_per_mol": 7130, "highest_polar_longitudinal_frequency_cm-1": 562, "lines": [{"frequency_cm-1": 86, "symmetry": "Ag", "relative_intensity": null, "raman_active": true, "kinetic_energy": "Ba 91%"}, {"frequency_cm-1": 88, "symmetry": "Bu (⊥ b)", "relative_intensity": 3, "raman_active": false, "kinetic_energy": "Ba 46%, Y 43%"}, {"frequency_cm-1": 101, "symmetry": "Bg", "relative_intensity": null, "raman_active": true, "kinetic_energy": "Ba 96%"}, {"frequency_cm-1": 127, "symmetry": "Au (∥ b)", "relative_intensity": 6, "raman_active": false, "kinetic_energy": "Ba 47%, Y 43%"}, {"frequency_cm-1": 134, "symmetry": "Ag", "relative_intensity": null, "raman_active": true, "kinetic_energy": "Ba 68%, Y 29%"}, {"frequency_cm-1": 174, "symmetry": "Bg", "relative_intensity": null, "raman_active": true, "kinetic_energy": "Y 90%"}, {"frequency_cm-1": 181, "symmetry": "Bu (⊥ b)", "relative_intensity": 28, "raman_active": false, "kinetic_energy": "Ba 43%, O 37%, Y 20%"}, {"frequency_cm-1": 197, "symmetry": "Ag", "relative_intensity": null, "raman_active": true, "kinetic_energy": "Y 71%, Ba 25%"}, {"frequency_cm-1": 202, "symmetry": "Bg", "relative_intensity": null, "raman_active": true, "kinetic_energy": "O 90%"}, {"frequency_cm-1": 206, "symmetry": "Bu (⊥ b)", "relative_intensity": 35, "raman_active": false, "kinetic_energy": "O 73%, Y 23%", "motion": "stretches Y–O"}, {"frequency_cm-1": 213, "symmetry": "Ag", "relative_intensity": null, "raman_active": true, "kinetic_energy": "Y 62%, O 22%, Ba 16%"}, {"frequency_cm-1": 246, "symmetry": "Bu (⊥ b)", "relative_intensity": 100, "raman_active": false, "kinetic_energy": "O 71%, Y 27%", "motion": "stretches Y–O"}, {"frequency_cm-1": 250, "symmetry": "Au (∥ b)", "relative_intensity": 10, "raman_active": false, "kinetic_energy": "O 96%"}, {"frequency_cm-1": 281, "symmetry": "Bu (⊥ b)", "relative_intensity": 35, "raman_active": false, "kinetic_energy": "O 95%"}, {"frequency_cm-1": 281, "symmetry": "Au (∥ b)", "relative_intensity": 62, "raman_active": false, "kinetic_energy": "O 89%"}, {"frequency_cm-1": 287, "symmetry": "Ag", "relative_intensity": null, "raman_active": true, "kinetic_energy": "O 84%, Y 15%"}, {"frequency_cm-1": 332, "symmetry": "Bu (⊥ b)", "relative_intensity": 17, "raman_active": false, "kinetic_energy": "O 97%", "motion": "stretches Y–O"}, {"frequency_cm-1": 354, "symmetry": "Ag", "relative_intensity": null, "raman_active": true, "kinetic_energy": "O 91%", "motion": "stretches Y–O"}, {"frequency_cm-1": 358, "symmetry": "Bu (⊥ b)", "relative_intensity": 18, "raman_active": false, "kinetic_energy": "O 88%"}, {"frequency_cm-1": 372, "symmetry": "Ag", "relative_intensity": null, "raman_active": true, "kinetic_energy": "O 96%", "motion": "stretches Y–O"}, {"frequency_cm-1": 397, "symmetry": "Au (∥ b)", "relative_intensity": 50, "raman_active": false, "kinetic_energy": "O 90%", "motion": "stretches Y–O"}, {"frequency_cm-1": 464, "symmetry": "Bg", "relative_intensity": null, "raman_active": true, "kinetic_energy": "O 97%", "motion": "stretches Y–O"}, {"frequency_cm-1": 482, "symmetry": "Ag", "relative_intensity": null, "raman_active": true, "kinetic_energy": "O 99%", "motion": "stretches Y–O"}, {"frequency_cm-1": 511, "symmetry": "Bu (⊥ b)", "relative_intensity": 7, "raman_active": false, "kinetic_energy": "O 99%", "motion": "stretches Y–O"}]}, "structure": {"cell": {"a": 12.346, "b": 4.299, "c": 7.082, "beta": 123.71}, "sites": [["Ba", "4i", 0.3702, 0, 0.0214], ["Y", "4i", 0.1125, 0, 0.4132], ["O", "2a", 0, 0, 0], ["O", "4i", 0.1133, 0, 0.7265], ["O", "4i", 0.3442, 0, 0.6188]], "relaxed_in": "r²SCAN", "starting_structure": "a calculated one from the Alexandria database"}, "ground_state": {"method": "r²SCAN", "program": "dft", "energy_above_hull_meV_per_atom": 56, "magnetic_order": "none"}, "notes_on_the_results": {"notes": ["The Born charges, as means over directions and each element's atoms, are 2.67 for Ba, 3.60 for Y and −2.51 for O. A line's dipole needn't follow from the mean Born charges, since their principal values run from −3.07 to −1.85 for O.", "The remaining notes are on the crystal's structure and ground state.", "Another structure of this formula, one built by analogy in space group Pbam, lies 5 meV per atom below the crystal."]}, "run_times": {"this_property": ["r²SCAN DFPT Γ-point phonons, permittivity and Born charges with their ground state (9 atoms, 72 k-points, further k-points of its own for the field's response): 19 s on 16 vCPUs (AMD EPYC)."]}}